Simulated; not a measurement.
{"formula": "Cu6ScO8", "space_group": "Fm-3m", "property": "phonon-limited electrical resistivity", "method": {"name": "An attempt at harmonic phonons and their coupling to the electrons by linear response in r²SCAN, without spin–orbit coupling, and then at the Boltzmann equation, whose result our own script scales to the converged plasma energy", "program": "dft", "known_error": "In our tests it gave 0.35 to 1.6 times the measured resistivities of 37 compounds, and typically 0.85 times."}, "notes": ["The remaining notes are on the crystal's structure and ground state.", "Without a U, r²SCAN can turn an insulating oxide or halide with moments into a metal.", "r²SCAN can give a metal moments that are too large, or that the real one lacks, and can choose the wrong order."], "caution": "Some of these results are doubtful; see the notes after them.", "values": {"resistivity_300K_microohm_cm": null}, "structure": {"cell": {"a": 9.092}, "sites": [["Cu", "24d", 0, 0.25, 0.25], ["Sc", "4a", 0, 0, 0], ["O", "32f", 0.1407, 0.1407, 0.1407]], "relaxed_in": "r²SCAN", "starting_structure": "a calculated one, made by putting other elements into a structure from the Materials Project or the Crystallography Open Database and relaxing it with the learned potential PET-OMat"}, "ground_state": {"method": "r²SCAN", "program": "dft", "energy_above_hull_meV_per_atom": 18, "magnetic_order": "ferrimagnetic"}, "notes_on_the_results": {"notes": ["No value is given. The ground state has moments, which a run in PBEsol didn't keep, and this calculation is of the crystal without them.", "The run for the linear response has 5.7 times as many states at the Fermi level as the ground state's, so its coupling could be that of another state. Relaxed again, its volume is 0.4% smaller. The run's numbers follow all the same. They may be far off.", "The DFT code relaxed the crystal again in r²SCAN, where its volume is 0.4% smaller. Linear response gave its harmonic phonons and their coupling to the electrons, on a mesh that stands for a supercell 13 Å wide. The electrons' smearing of 0.4 eV, with which the phonons were calculated, can hide a weak charge-density wave. For the sums over the Fermi surface, the phonons and their coupling were interpolated onto a much denser mesh.", "By the Boltzmann equation, phonons give a perfect crystal 68.0 μΩ cm at 300 K.", "Carriers, in r²SCAN: a plasma energy of 2.25 eV, 0.57 states per eV per atom at the Fermi level, and a root mean square speed of 0.21 × 10⁶ m/s. The density of states is averaged over much less than 0.1 eV, and a mean over that range differs from it.", "Scattering: λ = 0.34, and λ_tr = 0.37 with each collision counted by how much it turns the current. Half of λ_tr comes from phonons under 36.7 meV. The lifetime, by Drude's formula, is 14.2 fs.", "In μΩ cm, the resistivity is 1207 λ_tr over the square of the plasma energy in eV, times 0.80 for how fully 300 K excites the phonons, and times 0.96 for the rest: the current favours the states that scatter least, and the bands change within kT of the Fermi level. With only the temperature and the phonons' excitation changed, as in Ziman's formula, it rises by 0.461% per K at 300 K, and falls to 6.06 μΩ cm at 77 K, where that formula errs high. Half of the resistivity at 77 K comes from phonons under 14.7 meV.", "The mean free path, weighted by the current, is 3.45 nm. A square wire 8 nm wide along an edge of the cubic cell would have 90.0 μΩ cm, if its walls scatter every electron diffusely. Wires in other directions may differ: in our two tests on cubic metals, they gave up to 7% more in NiAl, and about twice as much in ReO₃.", "By Drude's formula, the resistivity is scaled from the plasma energy on the Fermi surface's mesh to the converged one. The mean free path isn't scaled, and its change with the mesh isn't given. With an eighth of the points on the mesh for the Fermi surface, the resistivity comes out 2% lower, and the wire's differs by 1%. The full mesh's density of states is within 3% of the converged one. The phonons' own mesh wasn't refined.", "The Fermi level lies on a narrow peak, where the density of states is 31% above its mean over about 0.2 eV either way. The smeared phonons don't feel that peak, and scattering would wash it out, so λ may be too high. Spin fluctuations are left out, and if they are strong here they would add to the resistivity.", "The remaining notes are on the crystal's structure and ground state.", "In its magnetic order, a distortion strains the crystal by up to 0.3% and shifts atoms by up to 0.03 Å, which is averaged out in the structure that is given."]}, "run_times": {"this_property": ["r²SCAN single point, 2 runs (15 atoms): 5 s (4×4×4 k-mesh) and 10 s (8×8×8 k-mesh) on 4 vCPUs (AMD EPYC).", "r²SCAN relaxation (15 atoms, 6×6×6 k-mesh, 5 steps): 14 s on 4 vCPUs (AMD EPYC).", "r²SCAN DFPT electron–phonon coupling with its ground state, Boltzmann resistivity and Eliashberg equations (15 atoms, 6×6×6 k-mesh, 2×2×2 q-mesh, 14×14×14 fine k- and q-mesh): 6.6 min on 60 vCPUs (Intel Xeon).", "Together these used 6.6 vCPU-hours."]}}